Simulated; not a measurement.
{"material": "amorphous Al oxynitride with 50% N", "nominal_atomic_percent": {"Al": 45.45, "N": 27.27, "O": 27.27}, "how_its_cells_were_made": "The learned potential PET-MAD-S 1.6 cooled 6 melts of about 99 atoms (starting temperature 3400 to 3700 K) at 74 to 82 K/ps, with its pressure corrected to DFT's, to 45% of their starting temperature, and then to 300 K in a few ps. VASP, in r²SCAN+rVV10 without spin, then relaxed each glass's atoms and volume at 0 K. Springs kept the hot anions from pairing. So fast a quench leaves more disorder than a real glass has, and the composition may really crystallise or unmix.", "cell": "Number 4 of 6. One cell's values scatter about the glass's.", "atoms_in_the_cell": {"Al": 45, "N": 27, "O": 27}, "structure": {"method": "A learned potential's quench, last relaxed in r²SCAN+rVV10 by our DFT code.", "cubic_cell_side_angstrom": 10.23, "positions_angstrom": {"Al": [[2.84, 0.32, 7.6], [10.2, 3.4, 8.03], [2.83, 9.9, 4.44], [10.13, 5.86, 9.59], [4.19, 0.17, 1.83], [2.47, 3.0, 8.03], [3.62, 3.15, 1.15], [4.26, 4.63, 6.25], [5.2, 7.69, 2.31], [7.81, 8.38, 3.15], [7.73, 1.6, 9.18], [4.32, 8.4, 9.57], [2.8, 6.67, 3.89], [8.52, 4.23, 1.94], [8.74, 5.61, 6.71], [9.89, 0.52, 7.45], [8.11, 0.75, 4.82], [1.61, 7.98, 8.81], [5.06, 2.17, 4.07], [5.61, 9.45, 4.82], [3.31, 5.49, 9.18], [5.57, 4.84, 2.87], [1.46, 0.66, 10.17], [1.01, 1.71, 5.47], [2.48, 3.77, 3.85], [6.37, 7.07, 8.35], [6.19, 6.66, 5.29], [5.21, 2.64, 8.63], [9.44, 8.96, 9.64], [6.11, 9.96, 7.36], [6.36, 2.27, 1.38], [1.64, 1.27, 2.45], [1.24, 5.58, 6.52], [6.13, 4.61, 10.2], [6.71, 9.5, 0.3], [9.89, 6.74, 3.83], [8.88, 0.92, 1.66], [0.79, 3.28, 0.83], [1.38, 5.67, 1.45], [3.48, 7.9, 6.65], [8.46, 8.49, 6.29], [7.77, 6.68, 0.94], [1.88, 8.47, 1.66], [6.82, 2.73, 6.59], [7.78, 3.87, 4.58]], "N": [[7.38, 6.9, 6.73], [6.53, 1.43, 7.81], [9.5, 8.99, 7.79], [6.64, 2.88, 9.92], [6.74, 8.12, 1.43], [6.09, 7.94, 3.96], [2.19, 4.08, 1.94], [8.3, 0.14, 0.05], [9.92, 4.76, 0.85], [1.35, 6.96, 2.76], [6.89, 5.11, 1.62], [5.05, 3.08, 2.42], [7.16, 9.75, 5.82], [1.76, 2.17, 3.96], [3.74, 1.79, 8.06], [3.11, 8.91, 8.33], [0.98, 9.08, 0.12], [9.61, 1.07, 5.74], [0.32, 1.55, 1.22], [2.96, 1.34, 1.06], [10.05, 5.2, 7.91], [6.84, 2.25, 4.77], [1.77, 6.34, 9.91], [4.49, 0.36, 3.79], [4.29, 4.12, 9.92], [3.85, 8.59, 1.27], [6.05, 8.87, 8.9]], "O": [[8.02, 2.46, 1.98], [9.05, 4.43, 3.58], [10.04, 5.97, 5.47], [1.3, 3.28, 9.34], [4.7, 9.29, 6.37], [2.29, 5.27, 4.9], [1.84, 9.78, 2.94], [4.59, 6.4, 6.11], [6.41, 5.07, 4.46], [5.54, 3.85, 7.2], [2.17, 0.33, 5.94], [4.05, 3.5, 4.86], [1.23, 0.78, 8.38], [1.17, 3.02, 6.74], [7.04, 5.93, 9.46], [9.01, 8.12, 4.61], [4.29, 6.15, 2.9], [3.02, 8.14, 4.83], [2.91, 4.71, 7.51], [1.9, 7.1, 7.14], [8.14, 3.97, 6.33], [5.79, 0.58, 1.15], [8.28, 10.21, 3.09], [8.77, 6.98, 2.47], [4.57, 6.72, 8.89], [9.11, 7.26, 10.04], [9.21, 2.03, 8.38]]}}, "density": {"method": "The volume that VASP's r²SCAN+rVV10 gave after the learned potential's quench.", "known_error": "It was 4% from the measured density (root mean square) in 45 oxide glasses and dense films.", "g_per_cm3": 3.14}, "thermal_conductivity": {"method": "Calculated by the harmonic theory of Allen and Feldman, in r²SCAN+rVV10 without spin, by our plane-wave PAW DFT code. That relaxed the cell's atoms again at its volume, to 0.003 eV/Å, and found its force constants by perturbation theory, at 500 eV and Γ. They were interpolated to 4×4×4 wavevectors, with the long-ranged forces of the Born charges. A mode's diffusivity sums its couplings to the others by the heat flux, and we gave that sum's delta function a Gaussian's standard deviation of 1.7 meV, which is four spacings of the lower half of the modes. The modes have Bose–Einstein statistics, and the structure is frozen at every temperature. Anharmonicity, the long free paths of sound waves, any electrons' heat and a film's interfaces are left out.", "known_error": "It usually reads low, and it failed its check on films. For about 55 bulk oxide glasses at room temperature, it gave a median 0.8 of the measured value, and 0.65 to 1.1 for eight in ten. About a quarter of those were measured as diffusivities, which we multiplied by our own heat capacities. For 19 oxide and nitride films the median was 0.8 too, but that range was 0.5 to 1.6, and it predicted the changes between one laboratory's films no better than assuming none. In–Zn and In–Ga–Zn oxides read 0.45 to 0.75, and no oxide of Hf or Zr could be checked. Other temperatures are nearly unchecked, and the cold values can be much lower still, as Si₃N₄'s was at 100 K.", "cautions": ["Some of these results are doubtful; see the notes after them."], "at_300_k_w_per_m_k": 1.68, "along_x_y_and_z_at_300_k_w_per_m_k": [1.53, 1.81, 1.7], "by_temperature_w_per_m_k": {"100 K": 0.603, "150 K": 0.997, "200 K": 1.3, "250 K": 1.52, "300 K": 1.68, "400 K": 1.88, "500 K": 2.0, "600 K": 2.07}, "notes_on_the_results": {"cautions": ["In this cell, halving or doubling the Gaussian changes the value at 100 K by 16%."]}}, "dielectric_response": {"method": "Perturbation theory in r²SCAN+rVV10 by our DFT code, on a shifted 2×2×2 mesh, with the ions' part from the harmonic modes at Γ. One soft mode can dominate that part in a cell.", "known_error": "These weren't themselves checked against measurements. In 356 oxide cells both constants were a median 2% above those of a method in VASP, whose static constant erred by about 25% against measured oxides. That one was 1.6 to 1.8 times too high for five of nine films with much La or Zr, and only 0.4 to 0.6 of the four highest measured constants, those of Nb₂O₅, SrTa₂O₆, LaLuO₃ and a bismuth borate.", "electronic_dielectric_constant": 3.61, "static_dielectric_constant": 10.1, "mean_born_charges_e": {"Al": 2.67, "N": -2.36, "O": -2.08}}, "run_times": ["r²SCAN+rVV10 relaxation, perturbation theory with a field and Allen–Feldman sums in our DFT code (99 atoms): 339 s on 16 vCPUs (AMD EPYC)."]}